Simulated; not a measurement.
{"formula": "Ba4Te2SeS", "space_group": "P2/m", "property": "Seebeck coefficient against doping and temperature", "of": {"carriers": "holes"}, "method": {"name": "Boltzmann equation at a constant relaxation time, on HSE06's bands with spin–orbit coupling, as our own script fitted them to its levels and r²SCAN's", "program": "The DFT code and BoltzTraP2 26.3.1", "known_error": "In our only tests with gaps over 1 eV in r²SCAN, on three oxides and TiCoSb, whose gaps reach 2.2 eV, it fell short of all 14 measured coefficients, typically by a third."}, "notes": ["BoltzTraP2 interpolated the bands from 356 k-points that symmetry leaves distinct, and misses further points near the edges by about 2 meV.", "Each mass is that of one parabolic band with as many holes and the same conductivity or Seebeck coefficient.", "The values without an axis are for grains of all orientations side by side. In so low a symmetry the axes are the conductivity's principal ones, which are found anew at each doping and temperature.", "While one sign of carrier conducts, the coefficient depends on how the relaxation time changes with energy, and not on its length. The second set of values has scattering in proportion to the density of states, which in doped crystals missed measurements by more, nearly always falling short, and sometimes had the wrong sign.", "Doping only moves the Fermi level in the static crystal's bands, which is crude at 10²¹ per cm³. Phonon drag and polarons are left out, and whether the crystal can be so doped or so heated isn't calculated.", "The remaining notes are on the crystal's structure and ground state.", "The gap in r²SCAN+rVV10 is typically 20 to 30% too narrow, by our tests.", "With spin–orbit coupling a gap in r²SCAN+rVV10 is usually too narrow, so it needn't be nearer the real one than the gap without."], "values": {"net_doping_per_cm3": [1e+18, 1e+19, 1e+20, 1e+21], "seebeck_coefficient_microvolt_per_K": {"300 K": [419, 231, 97, 43], "600 K": [549, 355, 187, 85], "900 K": [637, 441, 257, 120]}, "seebeck_coefficient_with_scattering_by_density_of_states_microvolt_per_K": {"300 K": [344, 158, 31, -4], "600 K": [450, 256, 88, 4], "900 K": [523, 327, 143, 22]}, "seebeck_coefficient_by_axis_microvolt_per_K": {"best conducting": {"300 K": [418, 230, 96, 50], "600 K": [549, 355, 189, 95], "900 K": [642, 446, 263, 130]}, "second": {"300 K": [417, 229, 95, 44], "600 K": [546, 352, 185, 83], "900 K": [634, 437, 254, 116]}, "third": {"300 K": [426, 238, 104, 28], "600 K": [555, 360, 189, 72], "900 K": [634, 437, 251, 106]}}, "conductivity_over_relaxation_time_1e18_per_ohm_m_s": {"300 K": [0.046, 0.44, 3.5, 22], "600 K": [0.035, 0.34, 3.0, 20], "900 K": [0.027, 0.27, 2.5, 18]}, "conductivity_over_relaxation_time_by_axis_1e18_per_ohm_m_s": {"best conducting": {"300 K": [0.056, 0.54, 4.1, 27], "600 K": [0.042, 0.41, 3.6, 25], "900 K": [0.033, 0.33, 3.1, 23]}, "second": {"300 K": [0.054, 0.52, 3.9, 24], "600 K": [0.04, 0.39, 3.4, 22], "900 K": [0.031, 0.3, 2.8, 20]}, "third": {"300 K": [0.028, 0.27, 2.3, 14], "600 K": [0.023, 0.22, 2.0, 13], "900 K": [0.018, 0.18, 1.6, 11]}}, "fermi_level_below_the_valence_band_top_eV": {"300 K": [-0.06, 0.01, 0.11, 0.31], "600 K": [-0.19, -0.07, 0.07, 0.29], "900 K": [-0.36, -0.18, 0.01, 0.26]}, "conductivity_mass_in_electron_masses": {"300 K": [0.61, 0.64, 0.81, 1.3], "600 K": [0.81, 0.82, 0.93, 1.4], "900 K": [1.0, 1.0, 1.1, 1.6]}, "seebeck_mass_in_electron_masses": {"300 K": [0.56, 0.58, 0.75, 1.4], "600 K": [0.77, 0.79, 0.92, 1.5], "900 K": [1.0, 1.0, 1.1, 1.5]}, "highest_power_factor_over_relaxation_time_1e10_W_per_m_K2_s": {"300 K": 4.6, "600 K": 15, "900 K": 26}, "doping_at_that_power_factor_per_cm3": {"300 K": 5e+20, "600 K": 7e+20, "900 K": 8e+20}, "seebeck_coefficient_at_that_power_factor_microvolt_per_K": {"300 K": 58, "600 K": 96, "900 K": 129}, "with_a_coefficient_of_at_least_100_microvolt_per_K": {"highest_power_factor_over_relaxation_time_1e10_W_per_m_K2_s": {"300 K": 3.2, "600 K": 15}, "doping_at_that_power_factor_per_cm3": {"300 K": 9e+19, "600 K": 7e+20}, "seebeck_coefficient_at_that_power_factor_microvolt_per_K": {"300 K": 100, "600 K": 101}}, "gap_of_these_bands_eV": 2.1}, "structure": {"cell": {"a": 8.259, "b": 4.767, "c": 8.297, "beta": 109.37}, "sites": [["Ba", "2m", 0.2479, 0, 0.7322], ["Ba", "2n", 0.2603, 0.5, 0.27], ["Te", "1a", 0, 0, 0], ["Te", "1e", 0.5, 0.5, 0], ["Se", "1f", 0, 0.5, 0.5], ["S", "1g", 0.5, 0, 0.5]], "relaxed_in": "r²SCAN+rVV10", "starting_structure": "a calculated one from the Alexandria database"}, "ground_state": {"method": "r²SCAN+rVV10", "program": "dft", "energy_above_hull_meV_per_atom": 24, "magnetic_order": "none"}, "notes_on_the_results": {"notes": ["The bands are r²SCAN's, corrected by a fit to HSE06's own levels at 51 k-points. Near the edges the fit misses a point that is left out of it by about 1 meV, on average.", "The bands have a gap of 2.10 eV, against a gap of 1.74 eV in r²SCAN with spin–orbit coupling.", "Within 0.3 eV of their top, the valence bands have maxima at Γ (one valley) and at Γ (one valley, 0.19 eV lower).", "The highest power factor is sought among the dopings of 10¹⁷ to 10²¹ per cm³ that give the coefficient the carriers' own sign, and leave the Fermi level within 0.5 eV of the gap. At 300 and 600 K its coefficient is under 100 μV/K in size, so the carriers' own conduction of heat would leave a poor thermoelectric."]}, "run_times": {"this_property": ["r²SCAN single point, 2 runs (8 atoms): 9 s (32 k-points) and 15 s (120 k-points) on 4 vCPUs (AMD EPYC).", "r²SCAN single point with band energies (8 atoms, 32 k-points, bands at 94 k-points): 10 s on 16 vCPUs (AMD EPYC).", "r²SCAN single point with band energies (8 atoms, 32 k-points, bands at 23 k-points): 15 s on 4 vCPUs (AMD EPYC).", "r²SCAN+SOC single point with band energies, 5 runs (8 atoms, 32 k-points): from 11 s (bands at 8 k-points) to 66 s (bands at 104 k-points) on 16 vCPUs, summing to 3.1 min.", "Gaussian-process model of a hybrid's correction to the bands, 3 runs: 2 s each on 4 vCPUs (Intel Xeon), summing to 6 s.", "HSE06+SOC single point with band energies, 2 runs (8 atoms, 12 k-points, light settings): 74 s (bands at 19 k-points) and 5.0 min (bands at 24 k-points) on 16 vCPUs (Intel Xeon).", "BoltzTraP2, band interpolation and Boltzmann transport (8 atoms, 7 bands, 356 irreducible k-points): 3 s on 4 vCPUs (Intel Xeon).", "BoltzTraP2, band interpolation and search for valleys (8 atoms, 7 bands, 356 irreducible k-points): 2 s on 4 vCPUs (Intel Xeon).", "Together these used 2.6 vCPU-hours."]}}